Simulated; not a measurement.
{"material": "amorphous Lu₀.₆Si₀.₄O₁.₇ on GaN", "family": "amorphous insulators on GaN and silicon carbide", "design": {"channel": "GaN", "host": "Lu", "guest": "Si", "share": 0.4, "nitrogen": 0}, "what": "one periodic stack of amorphous Lu₀.₆Si₀.₄O₁.₇ and GaN(0001), with two interfaces", "formula": "Ga120Lu24H18N120O77Si16", "method": "Quenched from the melt with the learned potential PET-MAD, and partly relaxed in r²SCAN with the channel's inner planes held. The barriers use this stack's line-up, HSE06 edges for the channel, and dielectric-dependent PBE0 edges for the vibrating glass. The channel is two mirrored halves, whose backs are capped with hydrogen and face each other across a gap.", "check_against_measurements": {"summary": "Barriers for holes were compared with 18 photoemission values from three groups, mostly of simple oxides on GaN. A change of insulator within one group's values was 0.63 eV off, against 1.03 eV for predicting no change, but among the metal oxides alone it was hardly better than predicting no change. Barriers for electrons failed the same check (1.6 eV off, no better than no change), and oxynitrides, the interface's own dipole and the other properties are unchecked.", "properties": {"barrier for holes": {"bar": "missed, with an error in a change of 0.63 eV, where 0.5 was allowed and predicting no change gives 1.03", "least_change_taken_as_resolved": "0.65 eV"}}, "failed": {"barrier for electrons": "an error in a change of 1.63 eV, against a bar of 0.50 and 1.60 for predicting no change"}}, "known_limit": "Against 12 measured cases on GaN and SiC, ten of this method's conduction edges were within about 0.8 eV, as often high as low. MgO's was about 3 eV too low, and that of an oxide of Al and Ti 1.5 eV too high. So a change in the barrier for electrons between insulators was no better than predicting none.", "caveats": ["By our own rule, a cell is partly crystallised if its cations' strongest Bragg peak is over half a perfect crystal's. Glassy ones have 0.15 to 0.4 of it, and some lie between.", "The hybrid's gaps of these glasses can miss those of real films by about 2 eV either way. Silica's is 9.9 eV against a measured 8.9 (Afanas'ev and Stesmans, 2000), and MgO's barriers on GaN are 2.3 eV for holes and 0.1 for electrons, against a measured 1.2 and 2.8 (Supardan and colleagues, 2019)."], "quench_ps": 14.1, "partly_crystallised": false, "strongest_bragg_peak_of_the_cations": 0.229, "barriers_ev": {"electrons": 2.718, "holes": 0.921}, "r2scan_gap_at_one_k_point_ev": 1.557, "largest_force_left_ev_angstrom": 0.063, "structure_from_learned_potential": {"lattice_angstrom": [[9.567, 5.524, 0.0], [-9.567, 5.524, 0.0], [0.0, 0.0, 45.351]], "sites_fractional": [["Ga", 0.9976, 0.5004, 0.618], ["Ga", 0.1642, 0.8316, 0.618], ["Ga", 0.0043, 0.0003, 0.6197], ["Ga", 0.1678, 0.3379, 0.6163], ["Ga", 0.3371, 0.6683, 0.6183], ["Ga", 0.3323, 0.165, 0.6173], ["Ga", 0.4972, 0.4986, 0.62], ["Ga", 0.6666, 0.833, 0.6159], ["Ga", 0.5011, 0.0002, 0.6149], ["Ga", 0.6657, 0.3304, 0.6201], ["Ga", 0.8295, 0.6676, 0.6198], ["Ga", 0.8384, 0.1722, 0.6186], ["N", 0.1677, 0.6664, 0.6057], ["N", 0.3316, 0.9979, 0.6039], ["N", 0.1661, 0.1684, 0.6047], ["N", 0.3349, 0.503, 0.6039], ["N", 0.4999, 0.832, 0.6025], ["N", 0.4997, 0.3321, 0.605], ["N", 0.6633, 0.6641, 0.6045], ["N", 0.8382, 0.0034, 0.6061], ["N", 0.6707, 0.1677, 0.6042], ["N", 0.8307, 0.5003, 0.6055], ["N", 0.998, 0.8328, 0.6043], ["N", 0.9996, 0.3362, 0.6032], ["Ga", 0.1671, 0.6666, 0.5616], ["Ga", 0.3327, 0.9996, 0.5608], ["Ga", 0.1663, 0.1665, 0.5612], ["Ga", 0.3345, 0.5009, 0.5611], ["Ga", 0.4996, 0.8325, 0.5602], ["Ga", 0.5005, 0.3336, 0.5618], ["Ga", 0.6661, 0.6653, 0.5614], ["Ga", 0.8348, 0.0011, 0.5616], ["Ga", 0.668, 0.1679, 0.5611], ["Ga", 0.8325, 0.5, 0.5619], ["Ga", 0.9992, 0.833, 0.5615], ["Ga", 0.9996, 0.3337, 0.5607], ["N", 0.0, 0.5, 0.5473], ["N", 0.1667, 0.8333, 0.5473], ["N", 0.0, 0.0, 0.5473], ["N", 0.1667, 0.3333, 0.5473], ["N", 0.3333, 0.6667, 0.5473], ["N", 0.3333, 0.1667, 0.5473], ["N", 0.5, 0.5, 0.5473], ["N", 0.6667, 0.8333, 0.5473], ["N", 0.5, 0.0, 0.5473], ["N", 0.6667, 0.3333, 0.5473], ["N", 0.8333, 0.6667, 0.5473], ["N", 0.8333, 0.1667, 0.5473], ["Ga", 0.0, 0.5, 0.5041], ["Ga", 0.1667, 0.8333, 0.5041], ["Ga", 0.0, 0.0, 0.5041], ["Ga", 0.1667, 0.3333, 0.5041], ["Ga", 0.3333, 0.6667, 0.5041], ["Ga", 0.3333, 0.1667, 0.5041], ["Ga", 0.5, 0.5, 0.5041], ["Ga", 0.6667, 0.8333, 0.5041], ["Ga", 0.5, 0.0, 0.5041], ["Ga", 0.6667, 0.3333, 0.5041], ["Ga", 0.8333, 0.6667, 0.5041], ["Ga", 0.8333, 0.1667, 0.5041], ["N", 0.1667, 0.6667, 0.49], ["N", 0.3333, 1.0, 0.49], ["N", 0.1667, 0.1667, 0.49], ["N", 0.3333, 0.5, 0.49], ["N", 0.5, 0.8333, 0.49], ["N", 0.5, 0.3333, 0.49], ["N", 0.6667, 0.6667, 0.49], ["N", 0.8333, 1.0, 0.49], ["N", 0.6667, 0.1667, 0.49], ["N", 0.8333, 0.5, 0.49], ["N", 0.0, 0.8333, 0.49], ["N", 1.0, 0.3333, 0.49], ["Ga", 0.1667, 0.6667, 0.4469], ["Ga", 0.3333, 1.0, 0.4469], ["Ga", 0.1667, 0.1667, 0.4469], ["Ga", 0.3333, 0.5, 0.4469], ["Ga", 0.5, 0.8333, 0.4469], ["Ga", 0.5, 0.3333, 0.4469], ["Ga", 0.6667, 0.6667, 0.4469], ["Ga", 0.8333, 1.0, 0.4469], ["Ga", 0.6667, 0.1667, 0.4469], ["Ga", 0.8333, 0.5, 0.4469], ["Ga", 0.0, 0.8333, 0.4469], ["Ga", 1.0, 0.3333, 0.4469], ["N", 0.0, 0.5, 0.4328], ["N", 0.1667, 0.8333, 0.4328], ["N", 0.0, 0.0, 0.4328], ["N", 0.1667, 0.3333, 0.4328], ["N", 0.3333, 0.6667, 0.4328], ["N", 0.3333, 0.1667, 0.4328], ["N", 0.5, 0.5, 0.4328], ["N", 0.6667, 0.8333, 0.4328], ["N", 0.5, 0.0, 0.4328], ["N", 0.6667, 0.3333, 0.4328], ["N", 0.8333, 0.6667, 0.4328], ["N", 0.8333, 0.1667, 0.4328], ["Ga", 0.0, 0.5, 0.3896], ["Ga", 0.1667, 0.8333, 0.3896], ["Ga", 0.0, 0.0, 0.3896], ["Ga", 0.1667, 0.3333, 0.3896], ["Ga", 0.3333, 0.6667, 0.3896], ["Ga", 0.3333, 0.1667, 0.3896], ["Ga", 0.5, 0.5, 0.3896], ["Ga", 0.6667, 0.8333, 0.3896], ["Ga", 0.5, 0.0, 0.3896], ["Ga", 0.6667, 0.3333, 0.3896], ["Ga", 0.8333, 0.6667, 0.3896], ["Ga", 0.8333, 0.1667, 0.3896], ["N", 0.1667, 0.6667, 0.3755], ["N", 0.3333, 1.0, 0.3755], ["N", 0.1667, 0.1667, 0.3755], ["N", 0.3333, 0.5, 0.3755], ["N", 0.5, 0.8333, 0.3755], ["N", 0.5, 0.3333, 0.3755], ["N", 0.6667, 0.6667, 0.3755], ["N", 0.8333, 1.0, 0.3755], ["N", 0.6667, 0.1667, 0.3755], ["N", 0.8333, 0.5, 0.3755], ["N", 0.0, 0.8333, 0.3755], ["N", 1.0, 0.3333, 0.3755], ["H", 0.3333, 1.0, 0.353], ["H", 0.1667, 0.1667, 0.353], ["H", 0.3333, 0.5, 0.353], ["H", 0.5, 0.8333, 0.353], ["H", 0.6667, 0.6667, 0.353], ["H", 0.6667, 0.1667, 0.353], ["H", 0.8333, 0.5, 0.353], ["H", 0.0, 0.8333, 0.353], ["H", 1.0, 0.3333, 0.353], ["Ga", 0.0018, 0.4975, 0.9972], ["Ga", 0.1634, 0.8422, 0.0005], ["Ga", 0.9985, 0.0057, 0.9996], ["Ga", 0.1671, 0.3319, 0.0001], ["Ga", 0.3334, 0.6655, 0.999], ["Ga", 0.3364, 0.1672, 1.0], ["Ga", 0.4987, 0.5002, 0.0016], ["Ga", 0.6671, 0.8367, 0.9996], ["Ga", 0.4996, 0.0011, 0.0025], ["Ga", 0.6693, 0.3415, 0.001], ["Ga", 0.841, 0.6697, 0.9948], ["Ga", 0.8299, 0.1671, 0.0052], ["N", 0.1672, 0.671, 0.0117], ["N", 0.3357, 0.0029, 0.0151], ["N", 0.1704, 0.1682, 0.0135], ["N", 0.3319, 0.4991, 0.0146], ["N", 0.4977, 0.8317, 0.0142], ["N", 0.499, 0.3357, 0.0152], ["N", 0.67, 0.6678, 0.0108], ["N", 0.8311, 0.9997, 0.0158], ["N", 0.6628, 0.1717, 0.0156], ["N", 0.84, 0.5058, 0.013], ["N", 0.994, 0.836, 0.0141], ["N", 0.0027, 0.3338, 0.0142], ["Ga", 0.1667, 0.6673, 0.0561], ["Ga", 0.3334, 0.0004, 0.0578], ["Ga", 0.1672, 0.1666, 0.057], ["Ga", 0.3331, 0.4998, 0.0576], ["Ga", 0.4996, 0.8325, 0.0573], ["Ga", 0.4997, 0.3332, 0.0578], ["Ga", 0.6687, 0.6673, 0.0561], ["Ga", 0.8334, 0.999, 0.0581], ["Ga", 0.6655, 0.1676, 0.0583], ["Ga", 0.8353, 0.5021, 0.0563], ["Ga", 0.9983, 0.8331, 0.0568], ["Ga", 0.0014, 0.3347, 0.0575], ["N", 0.0, 0.5, 0.0714], ["N", 0.1667, 0.8333, 0.0714], ["N", 0.0, 0.0, 0.0714], ["N", 0.1667, 0.3333, 0.0714], ["N", 0.3333, 0.6667, 0.0714], ["N", 0.3333, 0.1667, 0.0714], ["N", 0.5, 0.5, 0.0714], ["N", 0.6667, 0.8333, 0.0714], ["N", 0.5, 0.0, 0.0714], ["N", 0.6667, 0.3333, 0.0714], ["N", 0.8333, 0.6667, 0.0714], ["N", 0.8333, 0.1667, 0.0714], ["Ga", 0.0, 0.5, 0.1145], ["Ga", 0.1667, 0.8333, 0.1145], ["Ga", 0.0, 0.0, 0.1145], ["Ga", 0.1667, 0.3333, 0.1145], ["Ga", 0.3333, 0.6667, 0.1145], ["Ga", 0.3333, 0.1667, 0.1145], ["Ga", 0.5, 0.5, 0.1145], ["Ga", 0.6667, 0.8333, 0.1145], ["Ga", 0.5, 0.0, 0.1145], ["Ga", 0.6667, 0.3333, 0.1145], ["Ga", 0.8333, 0.6667, 0.1145], ["Ga", 0.8333, 0.1667, 0.1145], ["N", 0.1667, 0.6667, 0.1287], ["N", 0.3333, 1.0, 0.1287], ["N", 0.1667, 0.1667, 0.1287], ["N", 0.3333, 0.5, 0.1287], ["N", 0.5, 0.8333, 0.1287], ["N", 0.5, 0.3333, 0.1287], ["N", 0.6667, 0.6667, 0.1287], ["N", 0.8333, 1.0, 0.1287], ["N", 0.6667, 0.1667, 0.1287], ["N", 0.8333, 0.5, 0.1287], ["N", 0.0, 0.8333, 0.1287], ["N", 1.0, 0.3333, 0.1287], ["Ga", 0.1667, 0.6667, 0.1718], ["Ga", 0.3333, 1.0, 0.1718], ["Ga", 0.1667, 0.1667, 0.1718], ["Ga", 0.3333, 0.5, 0.1718], ["Ga", 0.5, 0.8333, 0.1718], ["Ga", 0.5, 0.3333, 0.1718], ["Ga", 0.6667, 0.6667, 0.1718], ["Ga", 0.8333, 1.0, 0.1718], ["Ga", 0.6667, 0.1667, 0.1718], ["Ga", 0.8333, 0.5, 0.1718], ["Ga", 0.0, 0.8333, 0.1718], ["Ga", 1.0, 0.3333, 0.1718], ["N", 0.0, 0.5, 0.1859], ["N", 0.1667, 0.8333, 0.1859], ["N", 0.0, 0.0, 0.1859], ["N", 0.1667, 0.3333, 0.1859], ["N", 0.3333, 0.6667, 0.1859], ["N", 0.3333, 0.1667, 0.1859], ["N", 0.5, 0.5, 0.1859], ["N", 0.6667, 0.8333, 0.1859], ["N", 0.5, 0.0, 0.1859], ["N", 0.6667, 0.3333, 0.1859], ["N", 0.8333, 0.6667, 0.1859], ["N", 0.8333, 0.1667, 0.1859], ["Ga", 0.0, 0.5, 0.2291], ["Ga", 0.1667, 0.8333, 0.2291], ["Ga", 0.0, 0.0, 0.2291], ["Ga", 0.1667, 0.3333, 0.2291], ["Ga", 0.3333, 0.6667, 0.2291], ["Ga", 0.3333, 0.1667, 0.2291], ["Ga", 0.5, 0.5, 0.2291], ["Ga", 0.6667, 0.8333, 0.2291], ["Ga", 0.5, 0.0, 0.2291], ["Ga", 0.6667, 0.3333, 0.2291], ["Ga", 0.8333, 0.6667, 0.2291], ["Ga", 0.8333, 0.1667, 0.2291], ["N", 0.1667, 0.6667, 0.2432], ["N", 0.3333, 1.0, 0.2432], ["N", 0.1667, 0.1667, 0.2432], ["N", 0.3333, 0.5, 0.2432], ["N", 0.5, 0.8333, 0.2432], ["N", 0.5, 0.3333, 0.2432], ["N", 0.6667, 0.6667, 0.2432], ["N", 0.8333, 1.0, 0.2432], ["N", 0.6667, 0.1667, 0.2432], ["N", 0.8333, 0.5, 0.2432], ["N", 0.0, 0.8333, 0.2432], ["N", 1.0, 0.3333, 0.2432], ["H", 0.3333, 1.0, 0.2657], ["H", 0.1667, 0.1667, 0.2657], ["H", 0.3333, 0.5, 0.2657], ["H", 0.5, 0.8333, 0.2657], ["H", 0.6667, 0.6667, 0.2657], ["H", 0.6667, 0.1667, 0.2657], ["H", 0.8333, 0.5, 0.2657], ["H", 0.0, 0.8333, 0.2657], ["H", 1.0, 0.3333, 0.2657], ["O", 0.1839, 0.5537, 0.8697], ["Lu", 0.9582, 0.1975, 0.9347], ["Si", 0.3219, 0.484, 0.9453], ["O", 0.7785, 0.6801, 0.7616], ["Si", 0.5144, 0.3472, 0.9462], ["O", 0.9349, 0.8175, 0.8812], ["O", 0.4583, 0.4613, 0.9571], ["Lu", 0.669, 0.517, 0.7984], ["O", 0.656, 0.8444, 0.6569], ["O", 0.0286, 0.9938, 0.6618], ["O", 0.5403, 0.4836, 0.7561], ["O", 0.1519, 0.369, 0.6557], ["Lu", 0.1655, 0.2125, 0.8818], ["O", 0.3442, 0.6254, 0.9596], ["Si", 0.0191, 0.425, 0.8707], ["O", 0.9069, 0.5743, 0.8061], ["O", 0.6316, 0.6909, 0.7144], ["Lu", 0.2065, 0.9078, 0.8726], ["O", 0.4394, 0.415, 0.8082], ["O", 0.0754, 0.3893, 0.705], ["O", 0.4305, 0.0239, 0.891], ["O", 0.7934, 0.1551, 0.9652], ["Lu", 0.1019, 0.4683, 0.7506], ["Si", 0.32, 0.2846, 0.8264], ["O", 0.3422, 0.3437, 0.7126], ["O", 0.2039, 0.3246, 0.838], ["Si", 0.5147, 0.8438, 0.6697], ["Lu", 0.9765, 0.8483, 0.7568], ["O", 0.8709, 0.2127, 0.6607], ["O", 0.9147, 0.2292, 0.7648], ["O", 0.0908, 0.7392, 0.8405], ["Lu", 0.6816, 0.856, 0.813], ["O", 0.5503, 0.8966, 0.703], ["O", 0.5288, 0.3432, 0.9116], ["O", 0.9635, 0.3617, 0.8378], ["O", 0.5136, 0.877, 0.8344], ["Si", 0.3535, 0.0382, 0.7261], ["O", 0.8065, 0.0877, 0.8151], ["O", 0.5413, 0.089, 0.7962], ["O", 0.6281, 0.1342, 0.8502], ["O", 0.1482, 0.8383, 0.6591], ["Lu", 0.9787, 0.5971, 0.9281], ["O", 0.7463, 0.8992, 0.8639], ["O", 0.2046, 0.0599, 0.905], ["O", 0.1146, 0.8212, 0.7849], ["O", 0.6826, 0.404, 0.8391], ["O", 0.3554, 0.231, 0.8565], ["Lu", 0.315, 0.0124, 0.7884], ["Lu", 0.0173, 0.9067, 0.9319], ["O", 0.9632, 0.0247, 0.7704], ["Lu", 0.9374, 0.6311, 0.6894], ["O", 0.1934, 0.3807, 0.7798], ["O", 0.3168, 0.477, 0.9091], ["Lu", 0.32, 0.5569, 0.8137], ["Lu", 0.3336, 0.3251, 0.7598], ["O", 0.1802, 0.3429, 0.9571], ["O", 0.8886, 0.696, 0.9543], ["O", 0.514, 0.0033, 0.9599], ["Si", 0.17, 0.9874, 0.6722], ["Si", 0.6641, 0.5962, 0.7359], ["O", 0.3615, 0.9199, 0.7457], ["Lu", 0.4793, 0.7992, 0.7476], ["Lu", 0.4832, 0.317, 0.6844], ["O", 0.7763, 0.2941, 0.7181], ["Lu", 0.3381, 0.999, 0.9338], ["O", 0.308, 0.6004, 0.7312], ["Lu", 0.6676, 0.1418, 0.6881], ["Lu", 0.8626, 0.6237, 0.8511], ["O", 0.712, 0.0573, 0.9166], ["Lu", 0.8134, 0.8614, 0.6904], ["Si", 0.5084, 0.017, 0.8284], ["O", 0.3052, 0.1308, 0.6583], ["O", 0.4243, 0.5919, 0.8551], ["Si", 0.0735, 0.6824, 0.8064], ["O", 0.6438, 0.2966, 0.6597], ["O", 0.9268, 0.4934, 0.8848], ["O", 0.8236, 0.6794, 0.6598], ["O", 0.6647, 0.8744, 0.9602], ["O", 0.99, 0.046, 0.9604], ["O", 0.9572, 0.0438, 0.9032], ["Lu", 0.7696, 0.2657, 0.8113], ["O", 0.1664, 0.6152, 0.7946], ["O", 0.3909, 0.1956, 0.9592], ["Si", 0.7913, 0.4176, 0.7386], ["O", 0.8564, 0.0365, 0.7179], ["O", 0.6603, 0.3922, 0.9624], ["O", 0.2088, 0.9845, 0.7066], ["O", 0.171, 0.9184, 0.9643], ["O", 0.4144, 0.7501, 0.8982], ["O", 0.6943, 0.945, 0.7641], ["Si", 0.9036, 0.9459, 0.8728], ["Si", 0.8504, 0.065, 0.7532], ["O", 0.7557, 0.7041, 0.8238], ["O", 0.026, 0.3097, 0.8928], ["O", 0.7257, 0.3748, 0.7711], ["O", 0.4612, 0.468, 0.6593], ["O", 0.942, 0.7979, 0.7123], ["O", 0.5145, 0.9788, 0.6547], ["O", 0.9549, 0.5446, 0.7355], ["O", 0.0032, 0.4725, 0.9575], ["O", 0.3336, 0.1338, 0.7507], ["O", 0.2447, 0.1616, 0.8016], ["Lu", 0.0214, 0.1867, 0.8079], ["O", 0.4884, 0.7047, 0.7885], ["Si", 0.0129, 0.357, 0.6723], ["Si", 0.3417, 0.6001, 0.8831], ["Lu", 0.3146, 0.4962, 0.6916], ["O", 0.3775, 0.6952, 0.6601], ["O", 0.4837, 0.1357, 0.7056], ["O", 0.7153, 0.4954, 0.717], ["Si", 0.6626, 0.0127, 0.9501], ["Lu", 0.5435, 0.2506, 0.8727], ["O", 0.025, 0.0531, 0.8494], ["Lu", 0.5803, 0.9329, 0.8816], ["O", 0.3493, 0.9852, 0.834], ["O", 0.9936, 0.49, 0.6602], ["O", 0.1455, 0.7937, 0.9133]]}, "structure_after_r2scan": {"lattice_angstrom": [[9.567, 5.524, 0.0], [-9.567, 5.524, 0.0], [0.0, 0.0, 45.351]], "sites_fractional": [["Ga", 0.9974, 0.4995, 0.6185], ["Ga", 0.1641, 0.8308, 0.6184], ["Ga", 0.0043, 0.9994, 0.6203], ["Ga", 0.1673, 0.3366, 0.6165], ["Ga", 0.3366, 0.6664, 0.6184], ["Ga", 0.3329, 0.1646, 0.6178], ["Ga", 0.497, 0.4965, 0.6205], ["Ga", 0.6662, 0.8319, 0.6163], ["Ga", 0.5011, 0.9994, 0.6157], ["Ga", 0.6657, 0.3282, 0.6207], ["Ga", 0.8296, 0.667, 0.6205], ["Ga", 0.8377, 0.171, 0.6188], ["N", 0.1675, 0.6655, 0.6058], ["N", 0.3318, 0.9971, 0.6041], ["N", 0.1662, 0.1674, 0.6049], ["N", 0.3347, 0.5015, 0.604], ["N", 0.4996, 0.831, 0.6026], ["N", 0.4999, 0.3308, 0.6051], ["N", 0.6632, 0.6633, 0.6048], ["N", 0.8382, 0.0023, 0.6062], ["N", 0.6704, 0.1658, 0.6041], ["N", 0.8309, 0.4996, 0.6058], ["N", 0.9983, 0.8325, 0.6045], ["N", 0.9991, 0.3354, 0.6033], ["Ga", 0.167, 0.6665, 0.5618], ["Ga", 0.3328, 0.9996, 0.5611], ["Ga", 0.1663, 0.1664, 0.5615], ["Ga", 0.3345, 0.5008, 0.5613], ["Ga", 0.4996, 0.8326, 0.5605], ["Ga", 0.5005, 0.3334, 0.562], ["Ga", 0.6661, 0.6651, 0.5618], ["Ga", 0.8349, 0.0011, 0.562], ["Ga", 0.6679, 0.1676, 0.5614], ["Ga", 0.8324, 0.5, 0.5623], ["Ga", 0.9991, 0.833, 0.5617], ["Ga", 0.9995, 0.3338, 0.5609], ["N", 0.0, 0.5, 0.5473], ["N", 0.1667, 0.8333, 0.5473], ["N", 0.0, 0.0, 0.5473], ["N", 0.1667, 0.3333, 0.5473], ["N", 0.3333, 0.6667, 0.5473], ["N", 0.3333, 0.1667, 0.5473], ["N", 0.5, 0.5, 0.5473], ["N", 0.6667, 0.8333, 0.5473], ["N", 0.5, 0.0, 0.5473], ["N", 0.6667, 0.3333, 0.5473], ["N", 0.8333, 0.6667, 0.5473], ["N", 0.8333, 0.1667, 0.5473], ["Ga", 0.0, 0.5, 0.5041], ["Ga", 0.1667, 0.8333, 0.5041], ["Ga", 0.0, 0.0, 0.5041], ["Ga", 0.1667, 0.3333, 0.5041], ["Ga", 0.3333, 0.6667, 0.5041], ["Ga", 0.3333, 0.1667, 0.5041], ["Ga", 0.5, 0.5, 0.5041], ["Ga", 0.6667, 0.8333, 0.5041], ["Ga", 0.5, 0.0, 0.5041], ["Ga", 0.6667, 0.3333, 0.5041], ["Ga", 0.8333, 0.6667, 0.5041], ["Ga", 0.8333, 0.1667, 0.5041], ["N", 0.1667, 0.6667, 0.49], ["N", 0.3333, 1.0, 0.49], ["N", 0.1667, 0.1667, 0.49], ["N", 0.3333, 0.5, 0.49], ["N", 0.5, 0.8333, 0.49], ["N", 0.5, 0.3333, 0.49], ["N", 0.6667, 0.6667, 0.49], ["N", 0.8333, 1.0, 0.49], ["N", 0.6667, 0.1667, 0.49], ["N", 0.8333, 0.5, 0.49], ["N", 0.0, 0.8333, 0.49], ["N", 1.0, 0.3333, 0.49], ["Ga", 0.1667, 0.6667, 0.4469], ["Ga", 0.3333, 1.0, 0.4469], ["Ga", 0.1667, 0.1667, 0.4469], ["Ga", 0.3333, 0.5, 0.4469], ["Ga", 0.5, 0.8333, 0.4469], ["Ga", 0.5, 0.3333, 0.4469], ["Ga", 0.6667, 0.6667, 0.4469], ["Ga", 0.8333, 1.0, 0.4469], ["Ga", 0.6667, 0.1667, 0.4469], ["Ga", 0.8333, 0.5, 0.4469], ["Ga", 0.0, 0.8333, 0.4469], ["Ga", 1.0, 0.3333, 0.4469], ["N", 0.0, 0.5, 0.4328], ["N", 0.1667, 0.8333, 0.4328], ["N", 0.0, 0.0, 0.4328], ["N", 0.1667, 0.3333, 0.4328], ["N", 0.3333, 0.6667, 0.4328], ["N", 0.3333, 0.1667, 0.4328], ["N", 0.5, 0.5, 0.4328], ["N", 0.6667, 0.8333, 0.4328], ["N", 0.5, 0.0, 0.4328], ["N", 0.6667, 0.3333, 0.4328], ["N", 0.8333, 0.6667, 0.4328], ["N", 0.8333, 0.1667, 0.4328], ["Ga", 0.0, 0.5, 0.3896], ["Ga", 0.1667, 0.8333, 0.3896], ["Ga", 0.0, 0.0, 0.3896], ["Ga", 0.1667, 0.3333, 0.3896], ["Ga", 0.3333, 0.6667, 0.3896], ["Ga", 0.3333, 0.1667, 0.3896], ["Ga", 0.5, 0.5, 0.3896], ["Ga", 0.6667, 0.8333, 0.3896], ["Ga", 0.5, 0.0, 0.3896], ["Ga", 0.6667, 0.3333, 0.3896], ["Ga", 0.8333, 0.6667, 0.3896], ["Ga", 0.8333, 0.1667, 0.3896], ["N", 0.1667, 0.6667, 0.3755], ["N", 0.3333, 1.0, 0.3755], ["N", 0.1667, 0.1667, 0.3755], ["N", 0.3333, 0.5, 0.3755], ["N", 0.5, 0.8333, 0.3755], ["N", 0.5, 0.3333, 0.3755], ["N", 0.6667, 0.6667, 0.3755], ["N", 0.8333, 1.0, 0.3755], ["N", 0.6667, 0.1667, 0.3755], ["N", 0.8333, 0.5, 0.3755], ["N", 0.0, 0.8333, 0.3755], ["N", 1.0, 0.3333, 0.3755], ["H", 0.3333, 1.0, 0.353], ["H", 0.1667, 0.1667, 0.353], ["H", 0.3333, 0.5, 0.353], ["H", 0.5, 0.8333, 0.353], ["H", 0.6667, 0.6667, 0.353], ["H", 0.6667, 0.1667, 0.353], ["H", 0.8333, 0.5, 0.353], ["H", 0.0, 0.8333, 0.353], ["H", 1.0, 0.3333, 0.353], ["Ga", 0.0017, 0.497, 0.9973], ["Ga", 0.1638, 0.841, 0.0001], ["Ga", 0.9984, 0.0039, 0.9994], ["Ga", 0.1666, 0.3304, 0.9998], ["Ga", 0.3334, 0.6634, 0.9986], ["Ga", 0.3357, 0.1654, 0.0001], ["Ga", 0.4983, 0.4986, 0.0012], ["Ga", 0.6671, 0.8359, 0.9998], ["Ga", 0.4992, 0.9999, 0.0024], ["Ga", 0.6689, 0.3404, 0.0011], ["Ga", 0.8414, 0.6678, 0.9948], ["Ga", 0.8302, 0.1666, 0.0049], ["N", 0.168, 0.6702, 0.0117], ["N", 0.3359, 0.0019, 0.0152], ["N", 0.1701, 0.1671, 0.0136], ["N", 0.332, 0.4975, 0.0145], ["N", 0.4971, 0.8303, 0.0143], ["N", 0.4989, 0.3349, 0.0152], ["N", 0.6696, 0.6664, 0.0108], ["N", 0.8315, 0.9993, 0.0159], ["N", 0.6631, 0.1708, 0.0155], ["N", 0.8397, 0.5044, 0.0133], ["N", 0.9944, 0.8348, 0.0141], ["N", 0.0027, 0.3329, 0.0142], ["Ga", 0.1669, 0.6673, 0.0558], ["Ga", 0.3334, 0.0003, 0.0577], ["Ga", 0.1671, 0.1666, 0.0568], ["Ga", 0.333, 0.4996, 0.0574], ["Ga", 0.4993, 0.8323, 0.0572], ["Ga", 0.4996, 0.3332, 0.0576], ["Ga", 0.6686, 0.667, 0.0559], ["Ga", 0.8335, 0.9991, 0.0579], ["Ga", 0.6654, 0.1676, 0.0581], ["Ga", 0.8352, 0.502, 0.0563], ["Ga", 0.9983, 0.8331, 0.0566], ["Ga", 0.0015, 0.3346, 0.0573], ["N", 0.0, 0.5, 0.0714], ["N", 0.1667, 0.8333, 0.0714], ["N", 0.0, 0.0, 0.0714], ["N", 0.1667, 0.3333, 0.0714], ["N", 0.3333, 0.6667, 0.0714], ["N", 0.3333, 0.1667, 0.0714], ["N", 0.5, 0.5, 0.0714], ["N", 0.6667, 0.8333, 0.0714], ["N", 0.5, 0.0, 0.0714], ["N", 0.6667, 0.3333, 0.0714], ["N", 0.8333, 0.6667, 0.0714], ["N", 0.8333, 0.1667, 0.0714], ["Ga", 0.0, 0.5, 0.1145], ["Ga", 0.1667, 0.8333, 0.1145], ["Ga", 0.0, 0.0, 0.1145], ["Ga", 0.1667, 0.3333, 0.1145], ["Ga", 0.3333, 0.6667, 0.1145], ["Ga", 0.3333, 0.1667, 0.1145], ["Ga", 0.5, 0.5, 0.1145], ["Ga", 0.6667, 0.8333, 0.1145], ["Ga", 0.5, 0.0, 0.1145], ["Ga", 0.6667, 0.3333, 0.1145], ["Ga", 0.8333, 0.6667, 0.1145], ["Ga", 0.8333, 0.1667, 0.1145], ["N", 0.1667, 0.6667, 0.1287], ["N", 0.3333, 1.0, 0.1287], ["N", 0.1667, 0.1667, 0.1287], ["N", 0.3333, 0.5, 0.1287], ["N", 0.5, 0.8333, 0.1287], ["N", 0.5, 0.3333, 0.1287], ["N", 0.6667, 0.6667, 0.1287], ["N", 0.8333, 1.0, 0.1287], ["N", 0.6667, 0.1667, 0.1287], ["N", 0.8333, 0.5, 0.1287], ["N", 0.0, 0.8333, 0.1287], ["N", 1.0, 0.3333, 0.1287], ["Ga", 0.1667, 0.6667, 0.1718], ["Ga", 0.3333, 1.0, 0.1718], ["Ga", 0.1667, 0.1667, 0.1718], ["Ga", 0.3333, 0.5, 0.1718], ["Ga", 0.5, 0.8333, 0.1718], ["Ga", 0.5, 0.3333, 0.1718], ["Ga", 0.6667, 0.6667, 0.1718], ["Ga", 0.8333, 1.0, 0.1718], ["Ga", 0.6667, 0.1667, 0.1718], ["Ga", 0.8333, 0.5, 0.1718], ["Ga", 0.0, 0.8333, 0.1718], ["Ga", 1.0, 0.3333, 0.1718], ["N", 0.0, 0.5, 0.1859], ["N", 0.1667, 0.8333, 0.1859], ["N", 0.0, 0.0, 0.1859], ["N", 0.1667, 0.3333, 0.1859], ["N", 0.3333, 0.6667, 0.1859], ["N", 0.3333, 0.1667, 0.1859], ["N", 0.5, 0.5, 0.1859], ["N", 0.6667, 0.8333, 0.1859], ["N", 0.5, 0.0, 0.1859], ["N", 0.6667, 0.3333, 0.1859], ["N", 0.8333, 0.6667, 0.1859], ["N", 0.8333, 0.1667, 0.1859], ["Ga", 0.0, 0.5, 0.2291], ["Ga", 0.1667, 0.8333, 0.2291], ["Ga", 0.0, 0.0, 0.2291], ["Ga", 0.1667, 0.3333, 0.2291], ["Ga", 0.3333, 0.6667, 0.2291], ["Ga", 0.3333, 0.1667, 0.2291], ["Ga", 0.5, 0.5, 0.2291], ["Ga", 0.6667, 0.8333, 0.2291], ["Ga", 0.5, 0.0, 0.2291], ["Ga", 0.6667, 0.3333, 0.2291], ["Ga", 0.8333, 0.6667, 0.2291], ["Ga", 0.8333, 0.1667, 0.2291], ["N", 0.1667, 0.6667, 0.2432], ["N", 0.3333, 1.0, 0.2432], ["N", 0.1667, 0.1667, 0.2432], ["N", 0.3333, 0.5, 0.2432], ["N", 0.5, 0.8333, 0.2432], ["N", 0.5, 0.3333, 0.2432], ["N", 0.6667, 0.6667, 0.2432], ["N", 0.8333, 1.0, 0.2432], ["N", 0.6667, 0.1667, 0.2432], ["N", 0.8333, 0.5, 0.2432], ["N", 0.0, 0.8333, 0.2432], ["N", 1.0, 0.3333, 0.2432], ["H", 0.3333, 1.0, 0.2657], ["H", 0.1667, 0.1667, 0.2657], ["H", 0.3333, 0.5, 0.2657], ["H", 0.5, 0.8333, 0.2657], ["H", 0.6667, 0.6667, 0.2657], ["H", 0.6667, 0.1667, 0.2657], ["H", 0.8333, 0.5, 0.2657], ["H", 0.0, 0.8333, 0.2657], ["H", 1.0, 0.3333, 0.2657], ["O", 0.1846, 0.5383, 0.8668], ["Lu", 0.9534, 0.1869, 0.9338], ["Si", 0.3194, 0.4781, 0.9448], ["O", 0.7722, 0.6727, 0.7617], ["Si", 0.5131, 0.3428, 0.9462], ["O", 0.9266, 0.8041, 0.8821], ["O", 0.4567, 0.457, 0.9569], ["Lu", 0.6646, 0.506, 0.7984], ["O", 0.6537, 0.842, 0.6571], ["O", 0.029, 0.9939, 0.6623], ["O", 0.5336, 0.4773, 0.7558], ["O", 0.1501, 0.3674, 0.6558], ["Lu", 0.1611, 0.2007, 0.8811], ["O", 0.343, 0.6196, 0.9595], ["Si", 0.0171, 0.413, 0.8691], ["O", 0.9024, 0.5692, 0.806], ["O", 0.6297, 0.6881, 0.7145], ["Lu", 0.2066, 0.9007, 0.872], ["O", 0.4326, 0.3974, 0.8072], ["O", 0.0719, 0.3826, 0.7053], ["O", 0.4285, 0.0127, 0.8907], ["O", 0.7931, 0.1524, 0.9651], ["Lu", 0.1003, 0.4662, 0.7509], ["Si", 0.3143, 0.2689, 0.8258], ["O", 0.34, 0.3358, 0.7121], ["O", 0.1998, 0.3108, 0.8376], ["Si", 0.5101, 0.8382, 0.6698], ["Lu", 0.9698, 0.8402, 0.7583], ["O", 0.8705, 0.2101, 0.6605], ["O", 0.892, 0.2173, 0.7667], ["O", 0.0891, 0.7294, 0.8408], ["Lu", 0.6704, 0.8381, 0.8138], ["O", 0.5409, 0.8846, 0.7034], ["O", 0.5258, 0.3324, 0.9118], ["O", 0.9583, 0.3457, 0.8367], ["O", 0.5071, 0.8668, 0.8356], ["Si", 0.3541, 0.0337, 0.726], ["O", 0.8042, 0.0668, 0.8154], ["O", 0.5399, 0.073, 0.7954], ["O", 0.6275, 0.129, 0.8491], ["O", 0.1456, 0.8359, 0.6594], ["Lu", 0.9786, 0.5919, 0.9271], ["O", 0.7388, 0.8853, 0.8647], ["O", 0.2024, 0.0527, 0.9051], ["O", 0.112, 0.815, 0.7857], ["O", 0.6767, 0.407, 0.8407], ["O", 0.3513, 0.2177, 0.8561], ["Lu", 0.3133, 0.0028, 0.7879], ["Lu", 0.0141, 0.8994, 0.9315], ["O", 0.959, 0.0233, 0.7669], ["Lu", 0.9465, 0.6406, 0.6898], ["O", 0.1811, 0.3663, 0.7792], ["O", 0.3135, 0.4668, 0.9088], ["Lu", 0.3086, 0.5407, 0.8144], ["Lu", 0.3273, 0.3162, 0.7592], ["O", 0.1781, 0.3383, 0.9573], ["O", 0.8897, 0.6914, 0.9547], ["O", 0.5132, 0.0024, 0.9602], ["Si", 0.171, 0.9874, 0.6723], ["Si", 0.658, 0.5903, 0.736], ["O", 0.3559, 0.9113, 0.7454], ["Lu", 0.4723, 0.7881, 0.7482], ["Lu", 0.4917, 0.3161, 0.6855], ["O", 0.7804, 0.2977, 0.7166], ["Lu", 0.3376, 0.9985, 0.933], ["O", 0.3031, 0.5918, 0.731], ["Lu", 0.6731, 0.13, 0.6902], ["Lu", 0.8572, 0.6152, 0.8511], ["O", 0.709, 0.0519, 0.9166], ["Lu", 0.8087, 0.8599, 0.6912], ["Si", 0.506, 0.0081, 0.8284], ["O", 0.3067, 0.1287, 0.6585], ["O", 0.4262, 0.5775, 0.8546], ["Si", 0.0691, 0.6744, 0.8065], ["O", 0.6439, 0.2904, 0.6598], ["O", 0.9295, 0.4844, 0.8839], ["O", 0.8256, 0.6813, 0.6604], ["O", 0.6621, 0.8721, 0.9606], ["O", 0.9877, 0.0399, 0.9604], ["O", 0.9519, 0.0326, 0.903], ["Lu", 0.7708, 0.2415, 0.8075], ["O", 0.1589, 0.6045, 0.7942], ["O", 0.3901, 0.1927, 0.9598], ["Si", 0.7907, 0.4175, 0.7376], ["O", 0.8332, 0.0421, 0.7166], ["O", 0.6589, 0.3897, 0.9626], ["O", 0.2102, 0.9826, 0.7065], ["O", 0.1723, 0.9179, 0.9643], ["O", 0.4098, 0.7356, 0.8977], ["O", 0.6873, 0.9299, 0.7643], ["Si", 0.8968, 0.9325, 0.8728], ["Si", 0.8373, 0.0577, 0.7528], ["O", 0.7525, 0.6967, 0.8233], ["O", 0.0247, 0.3006, 0.8921], ["O", 0.7245, 0.3697, 0.7699], ["O", 0.4621, 0.4629, 0.6596], ["O", 0.9415, 0.802, 0.7132], ["O", 0.5128, 0.9751, 0.6553], ["O", 0.9544, 0.5463, 0.7351], ["O", 0.0046, 0.4731, 0.9578], ["O", 0.3384, 0.1308, 0.7509], ["O", 0.2326, 0.1445, 0.8015], ["Lu", 0.0192, 0.1699, 0.8075], ["O", 0.4758, 0.6912, 0.7892], ["Si", 0.0108, 0.3548, 0.6725], ["Si", 0.3409, 0.587, 0.8819], ["Lu", 0.3114, 0.4873, 0.6916], ["O", 0.3744, 0.6895, 0.66], ["O", 0.4874, 0.13, 0.7061], ["O", 0.7112, 0.4921, 0.7167], ["Si", 0.6608, 0.0102, 0.9501], ["Lu", 0.545, 0.2477, 0.8717], ["O", 0.0196, 0.0372, 0.8495], ["Lu", 0.5741, 0.9223, 0.882], ["O", 0.3481, 0.98, 0.8335], ["O", 0.9937, 0.4891, 0.6606], ["O", 0.1456, 0.7884, 0.9134]]}, "definitions": "The barrier for holes is the channel's valence edge less the insulator's, and that for electrons is the insulator's conduction edge less the channel's. By our own rule, the glass's valence edge passes over one filled level for every 20 anions, which in oxides usually puts it 0.2 to 0.7 eV under the highest, and with nitrogen can put it further. Its conduction edge passes over up to as many empty levels that are spread over fewer than ten atoms.", "run_times": ["r²SCAN and HSE06 on the channel's crystal (4 atoms): 11 s on 16 vCPUs (Intel Xeon).", "melt, quench and vibrations of the glass with PET-MAD, 6 runs (108 atoms): 1,813 to 1,977 s each on 4 vCPUs (AMD EPYC, Intel Xeon).", "r²SCAN relaxation of the glass in the DFT code, 6 runs (108 atoms): 291 to 791 s each on 16 vCPUs (AMD EPYC).", "levels of the glass in the DFT code, once with HSE06 and twice with dielectric-dependent PBE0, 6 runs (108 atoms): 370 to 721 s each on 16 vCPUs (AMD EPYC, Intel Xeon).", "melt and quench of the insulator on the channel with PET-MAD, 10 runs (285 atoms): 726 to 1,690 s each on 16 vCPUs (AMD EPYC, Intel Xeon).", "r²SCAN relaxation of the stack in the DFT code, 10 runs (375 atoms): 449 to 918 s each on 16 vCPUs (AMD EPYC, Intel Xeon)."]}